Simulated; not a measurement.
{"what": "The least recoil energy that knocks SiO off a surface, as in sputtering and in the ion step of plasma atomic layer etching", "surface": "bare β-Si₃N₄(10-10), then modified (2 N replaced by 3 O: 4 in the cell, or 3.0 per nm²)", "kick": "It's given to the group SiO, led by its Si, with ligands that it shared with its neighbours, along the outward normal. All its atoms get the same velocity, whereas a real collision usually hits one. Of a recoil of the Si alone, only 64% would be the motion of the group as a whole, so its threshold could be quite different.", "series": "Other records change the material, its ending, the modifier, its coverage, the kicked atoms or the angle.", "method": "Born–Oppenheimer molecular dynamics in plane-wave PAW DFT, with r²SCAN in VASP, a cutoff of 400 eV and no dipole correction. It has Γ alone, Gaussian smearing of 0.08 eV, whose free energy it follows, and the PAW files H, N, O and Si.", "search": "The kicked atoms are given one common velocity, and the rest start still, at 0 K. Velocity Verlet moves them on VASP's forces, with no thermostat and a time step that keeps each move under about 0.1 Å. As bonds stretch, the electrons are solved again from spin-polarised starts, and a lower state is taken. A trial near the threshold then goes back to about where that state became the lower. The energy that it still gains is added to the outward motion of the kicked atoms and their ligands. A trial ends once the leading atom has turned back, or has come clear, with whatever it carries, by 2.5 Å more than the covalent radii's sum and at least 4 Å, or by 0.8 Å less once it's over the whole slab and pulled by under 0.2 eV/Å. One that does neither in 1.6 ps or 700 steps, or that nears the slab's next image, counts as not leaving. One that is clear counts as leaving if it has energy to spare. That is its kinetic energy along the normal, less the binding that remains and the numerical drift of the total energy, of which a hot molecule, or one with atoms that weren't kicked, is charged only its rise's share. The binding comes from the slab and the fragment calculated apart, each neutral and as it stands. Kicks are tried until one that takes it off and one that doesn't lie within 6%. That assumes that a stronger kick never does less, which can fail where the atom runs into others or can take them with it. Where that seemed likely, a weaker kick was tried too.", "limits": "This is one site and one direction, and counts only the first flight. What leaves is taken to be neutral, and the electrons stay in their lowest state that was found. Their total spin is free to change, which a real flight may be too quick for, and would then cost more. There are no vibrations, which would spread the threshold, and no spin–orbit coupling, which would lower it for a heavy open-shell atom. It isn't the ion energy at which sputtering begins, since an ion passes on only part of its energy, and that has to be turned outwards.", "check_against_measurements": "Three thresholds in r²SCAN were checked against electron-beam damage. A threshold's largest part is the energy to free an atom, which was checked by 24 elements' cohesive energies, without zero-point or spin–orbit terms. In r²SCAN those are a mean of 0.36 eV (6%) off, and the differences between elements 0.51 eV (25%), of which 94% have the right sign. The three thresholds meet the marks that were set beforehand, and those differences miss theirs, of 20%. Neither check has a surface of this sort, so it's unchecked.", "slab": "H₁₂N₄₀O₁₂Si₃₆, over 132 Å². The slab was cut from the bulk crystal, with six planes of Si. Its lowest layers are held at the bulk's places, and their cut bonds are capped with H. Its top was annealed with the learned potential PET-MAD-S 1.6, and r²SCAN+rVV10 then chose among several forms. Of the surface before its modification: This is the cleaved face, on which half of the threefold Si atoms have sunk towards a fourth N. It has states in the gap. The modified layer is the lowest, in r²SCAN+rVV10 in our DFT code, of those that learned potentials proposed after 14,055 trial structures. A plasma leaves a layer that is less ordered, and often thicker. Its lattice is r²SCAN+rVV10's, from our DFT code. Its free atoms were relaxed in r²SCAN in VASP, to a largest force of 0.04 eV/Å.", "threshold_in_r²SCAN": {"eV": 20.3, "between_eV": [19.74, 20.83], "found": "as the middle of those two kicks, to within 2.7%", "the_Si_leaves_just_above_it_as": "SiO", "ratio_to_the_frozen_removal_energy": 1.32}, "the_kicked_atoms": {"about": "In r²SCAN, before the kick. Bonds are judged by distance, up to 1.25 times the covalent radii's sum, but none is counted between a compound's cations, and only one for an H on a non-metal. Bader's charges scatter by about 0.1 e between like atoms.", "kicked_mass_Da": 44.1, "depth_of_the_Si_under_the_highest_atom_Å": 1.04, "bonds_to_the_rest_Å": {"Si–N": [1.74], "Si–O": [1.69, 1.71], "O–Si": [1.62]}, "bonds_within_the_group_Å": {"Si–O": [1.65]}, "in_the_way": "Going straight, a kicked Si would pass 1.45 Å from O 84. They're 1.71 Å apart at rest, and their covalent radii sum to 1.77. So it probably has to squeeze past, and the threshold may not be a measure of its bonds alone.", "Bader_charges_e": {"the_kicked_Si": 3.16, "the_whole_group": 1.53, "mean_of_the_atoms_that_hold_it": {"N": -2.28, "O": -1.59, "Si": 3.15}}, "the_slab's_gap_on_these_k_points_eV": 3.65}, "frozen_removal_energy": {"about": "The energy to take the kicked atoms far away with every atom frozen, theirs and the slab's, as single points on the r²SCAN structure. The slab and the free atoms are each neutral, and each the lowest that a few starting spins led to. The other methods start from r²SCAN's electronic states, and only rVV10 has long-range dispersion. Nothing relaxes, so it's more than a desorption energy.", "eV": {"r²SCAN": 15.42, "r²SCAN+rVV10": 15.66, "PBEsol": 15.09, "RPBE": 13.27, "HSE06": 15.62}, "the_methods": "agree that it costs energy", "spread_eV": 2.39, "spread_%_of_r²SCAN's": 15.5, "moments_in_r²SCAN_μB": {"free SiO": 0, "the slab that is left": 2.0}}, "trials_in_r²SCAN": [{"kick_eV": 19.74, "outcome": "the Si turned back", "after_fs": 163, "steps_calculated": 95, "highest_rise_of_the_group's_centre_Å": 3.71, "gained_by_changes_of_spin_state_eV": 0.06, "drift_of_the_total_energy_%_of_the_kick": 0.9}, {"kick_eV": 20.83, "outcome": "SiO leaves", "after_fs": 132, "steps_calculated": 88, "highest_rise_of_the_group's_centre_Å": 4.41, "kinetic_energy_along_the_normal_eV": 0.63, "binding_that_remains_eV": 0.22, "spare_eV": 0.32, "gained_by_changes_of_spin_state_eV": 0.12, "drift_of_the_total_energy_%_of_the_kick": 0.8}, {"kick_eV": 21.98, "outcome": "SiO leaves", "after_fs": 111, "steps_calculated": 79, "highest_rise_of_the_group's_centre_Å": 4.56, "kinetic_energy_along_the_normal_eV": 1.3, "binding_that_remains_eV": 0.23, "spare_eV": 1.0, "gained_by_changes_of_spin_state_eV": 0.04, "drift_of_the_total_energy_%_of_the_kick": 0.5}], "the_slowest_flight_that_left": {"about": "In r²SCAN, after the kick of 20.83 eV. The rise, the kinetic energy and the pull are along the normal, for the centre of mass of the kicked atoms with any ligands that hung on them, less any that have broken away. Their moment is that within the PAW spheres, which hold only part of it.", "columns": ["fs", "rise_Å", "kinetic_energy_eV", "the_cell's_potential_energy_eV", "pull_back_eV_per_Å", "moment_μB"], "rows": [[5.82, 0.53, 16.44, 4.01, 13.87, 0.0], [12.78, 1.05, 9.34, 8.35, 11.81, 0.0], [20.83, 1.52, 6.26, 10.93, 6.03, 0.17], [32.38, 2.04, 3.62, 13.95, 3.86, 0.72], [46.4, 2.54, 2.33, 13.48, 1.57, 0.36], [63.45, 3.04, 1.7, 13.4, 1.17, 0.55], [83.52, 3.53, 1.07, 14.36, 1.13, 0.36], [108.26, 4.01, 0.7, 14.7, 0.37, 0.11]], "hardest_pull_eV_per_Å": 14.41, "at_a_rise_of_Å": 0.71, "as_SiO_comes_clear": {"angle_from_the_normal_deg": 11, "kinetic_energy_of_its_sideways_motion_eV": 0.02, "kinetic_energy_of_its_rotation_and_vibration_eV": 1.07, "kinetic_energy_of_the_slab_eV": 4.62, "largest_move_of_an_atom_of_the_slab_Å": 2.04}}, "tests_of_the_method": {"The frozen removal energy in r²SCAN on a shifted 2×2 mesh": {"eV": 15.42, "difference_eV": 0.0, "difference_%": 0.0}}, "structure": {"about": "In Å, with atoms counted from 0.", "cell": [[11.558, 0.0, 0.0], [-1.572, 11.451, 0.0], [0.0, 0.0, 22.2]], "symbols": ["Si", "Si", "Si", "Si", "Si", "Si", "N", "N", "N", "N", "N", "N", "N", "N", "N", "N", "N", "N", "N", "N", "N", "N", "N", "N", "Si", "Si", "Si", "Si", "Si", "Si", "Si", "Si", "Si", "Si", "Si", "Si", "H", "H", "H", "H", "H", "H", "H", "H", "H", "H", "H", "H", "N", "N", "N", "N", "N", "N", "N", "N", "N", "N", "Si", "Si", "Si", "Si", "Si", "Si", "Si", "Si", "Si", "Si", "Si", "Si", "N", "N", "N", "N", "N", "N", "N", "N", "Si", "Si", "Si", "Si", "Si", "Si", "O", "O", "O", "N", "O", "N", "N", "O", "O", "O", "N", "O", "O", "O", "O", "O"], "positions": [[8.683, 2.225, 3.477], [10.872, 0.317, 3.477], [6.495, 4.134, 3.477], [-0.071, 9.859, 3.477], [2.118, 7.951, 3.477], [4.306, 6.042, 3.477], [5.232, 0.477, 3.956], [5.848, 10.02, 3.956], [3.044, 2.386, 3.956], [8.037, 8.111, 3.956], [10.225, 6.203, 3.956], [0.855, 4.294, 3.956], [7.058, 2.571, 3.975], [9.247, 0.663, 3.975], [4.87, 4.48, 3.975], [9.863, 10.205, 3.975], [0.493, 8.297, 3.975], [2.681, 6.388, 3.975], [3.159, 9.145, 4.179], [5.348, 7.237, 4.179], [0.971, 11.054, 4.179], [7.536, 5.328, 4.179], [9.725, 3.42, 4.179], [0.355, 1.511, 4.179], [2.614, 10.729, 4.629], [4.802, 8.82, 4.629], [1.998, 1.186, 4.629], [6.991, 6.912, 4.629], [9.18, 5.004, 4.629], [-0.19, 3.095, 4.629], [6.138, 1.516, 4.997], [6.754, 11.059, 4.997], [3.95, 3.425, 4.997], [8.943, 9.15, 4.997], [-0.427, 7.242, 4.997], [1.761, 5.333, 4.997], [4.838, 0.961, 3.159], [5.454, 10.504, 3.159], [2.649, 2.87, 3.159], [7.642, 8.595, 3.159], [9.831, 6.686, 3.159], [0.461, 4.778, 3.159], [8.768, 2.326, 2.0], [10.956, 0.417, 2.0], [6.58, 4.234, 2.0], [0.014, 9.96, 2.0], [2.203, 8.051, 2.0], [4.391, 6.142, 2.0], [7.242, 0.597, 5.961], [7.864, 10.145, 5.976], [5.066, 2.508, 5.951], [10.056, 8.242, 5.954], [0.683, 6.327, 5.966], [2.872, 4.419, 5.947], [2.702, 10.867, 6.348], [4.967, 8.867, 6.354], [2.269, 1.309, 6.311], [0.037, 3.254, 6.295], [3.838, 9.881, 7.183], [5.963, 7.885, 7.399], [3.177, 0.286, 7.374], [8.199, 5.964, 7.328], [10.479, 4.088, 7.289], [1.134, 2.273, 7.149], [7.227, 0.655, 7.709], [7.839, 10.193, 7.729], [5.036, 2.53, 7.683], [10.072, 8.291, 7.698], [0.69, 6.358, 7.712], [2.904, 4.477, 7.681], [6.617, 2.171, 8.262], [8.82, 0.302, 8.274], [4.5, 4.114, 8.163], [9.474, 9.843, 8.262], [0.11, 7.918, 8.239], [2.311, 5.991, 8.243], [2.823, 8.768, 7.889], [0.62, 10.686, 8.55], [1.344, 9.008, 8.781], [3.231, 7.351, 8.8], [-1.169, 11.226, 8.73], [5.668, 5.173, 8.891], [7.32, 3.367, 9.318], [9.648, 1.551, 9.163], [8.498, 2.44, 10.056], [-0.307, 5.175, 8.23], [1.899, 3.262, 8.197], [9.297, 4.992, 6.381], [6.109, 4.133, 10.198], [4.992, 6.861, 8.613], [7.026, 6.9, 6.412], [4.041, 1.354, 8.259], [2.153, 8.037, 9.976], [10.915, 0.653, 9.835], [7.328, 4.923, 8.361], [0.286, 1.021, 7.715], [-1.578, 2.883, 8.251], [6.864, 8.974, 8.244], [9.072, 7.085, 8.171], [6.239, -0.571, 8.181]], "held_atoms": [0, 1, 2, 3, 4, 5, 6, 7, 8, 9, 10, 11, 12, 13, 14, 15, 16, 17, 18, 19, 20, 21, 22, 23, 24, 25, 26, 27, 28, 29, 30, 31, 32, 33, 34, 35, 36, 37, 38, 39, 40, 41, 42, 43, 44, 45, 46, 47], "kicked_atoms": [83, 96], "direction_of_the_kick": [0, 0, 1], "moves_of_over_0.2_Å_by_the_end_of_the_trial_at_20.83_eV": {"N 52": [-0.14, -0.14, 0.28], "N 56": [-0.3, -0.11, 0.02], "Si 62": [0.44, 0.66, -0.32], "Si 63": [-0.09, -0.05, 0.22], "Si 68": [0.08, 0.19, 0.38], "N 74": [0.0, 0.12, 0.22], "N 77": [0.19, -0.09, -0.04], "Si 80": [0.36, -0.21, 0.32], "Si 82": [0.08, 0.28, -0.07], "Si 83": [1.36, 1.14, 3.61], "O 84": [-0.04, 0.98, 0.42], "O 85": [0.03, 0.1, 0.24], "O 88": [-0.18, 0.16, 0.02], "O 91": [-0.28, 0.12, -0.04], "O 93": [1.29, -1.41, 0.69], "O 95": [0.25, 0.09, 0.72], "O 96": [0.43, -1.2, 5.81]}}, "run_times": ["r²SCAN relaxation in VASP (100 atoms): 468 s on 16 vCPUs (Intel Xeon).", "single point in VASP (r²SCAN), 6 runs (98 to 100 atoms): 118 to 3,034 s each on 16 vCPUs (AMD EPYC, Intel Xeon).", "single points of a free atom or molecule in VASP, in several spin states (r²SCAN), 3 runs (2 atoms): 38 to 83 s each on 16 vCPUs (AMD EPYC).", "a leg of a r²SCAN trajectory in VASP, 13 runs (100 atoms): 3,260 to 4,763 s each on 16 vCPUs (AMD EPYC, Intel Xeon).", "single points in VASP (r²SCAN, r²SCAN+rVV10, PBEsol, RPBE), 2 runs (98 to 100 atoms): 192 to 666 s each on 16 vCPUs (AMD EPYC).", "single points of a free atom or molecule in VASP, in several spin states (r²SCAN, r²SCAN+rVV10, PBEsol, RPBE) (2 atoms): 94 s on 16 vCPUs (AMD EPYC).", "r²SCAN single point in VASP, with Bader's charges by critic2 (100 atoms): 153 s on 16 vCPUs (AMD EPYC).", "single points in VASP (r²SCAN, HSE06), 2 runs (98 to 100 atoms): 342 to 3,245 s each on 16 vCPUs (AMD EPYC).", "single points of a free atom or molecule in VASP, in several spin states (r²SCAN, HSE06) (2 atoms): 85 s on 16 vCPUs (AMD EPYC)."]}